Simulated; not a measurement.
{"formula": "MgRhSi2", "space_group": "Cmcm", "property": "plasma frequency and Fermi velocity", "method": {"name": "r²SCAN", "program": "The DFT code and BoltzTraP2 26.3.1", "known_error": "In our tests on 28 metals, its plasma frequencies missed the measured ones by 13% in the median and were mostly too high, most of all in the magnets Fe and FeSn, at 1.7 and 2.6 times the measured."}, "notes": ["BoltzTraP2 interpolated the bands from 303 irreducible k-points. The sums over the Fermi surface are at 300 K, without spin–orbit coupling. The plasma frequency is Drude's, unscreened. All electrons are taken to have one mean free path λ, which isn't calculated. Correlations that make electrons heavier are left out."], "values": {"plasma_frequency_eV": 4.76, "rms_fermi_velocity_1e5_m_per_s": 6.82, "resistivity_times_mean_free_path_1e-16_ohm_m2": 15.8, "lowest_plasma_frequency_eV": 3.86, "highest_plasma_frequency_eV": 5.46, "resistivity_times_mean_free_path_along_best_axis_1e-16_ohm_m2": 12.0, "resistivity_times_mean_free_path_along_worst_axis_1e-16_ohm_m2": 22.4}, "structure": {"cell": {"a": 3.735, "b": 8.938, "c": 7.235}, "sites": [["Mg", "4c", 0, 0.0692, 0.25], ["Rh", "4c", 0, 0.7857, 0.25], ["Si", "8f", 0, 0.3566, 0.0422]], "relaxed_in": "r²SCAN", "starting_structure": "a calculated one from the Alexandria database"}, "ground_state": {"method": "r²SCAN", "program": "dft", "energy_above_hull_meV_per_atom": 40, "magnetic_order": "none"}, "notes_on_the_results": {"notes": ["The plasma frequency is 5.46 eV along c, 4.83 along a and 3.86 along b, with a root mean square of 4.76. On their own k-mesh, these sums have 0.28 states per eV and atom at the Fermi level.", "The resistivity times λ is 12.0 × 10⁻¹⁶ Ω m² along c, 16.2 along a and 22.4 along b, with a harmonic mean of 15.8."]}, "run_times": {"this_property": ["r²SCAN single point with band energies (8 atoms, 432 k-points, bands at 124 k-points): 19 s on 4 vCPUs (AMD EPYC).", "r²SCAN single point with band energies, 2 runs (8 atoms, 432 k-points): 8 s (bands at 303 k-points) and 10 s (bands at 320 k-points) on 16 vCPUs (AMD EPYC).", "BoltzTraP2, band interpolation and Boltzmann transport, 2 runs (8 atoms, 4 bands): 10 s (124 irreducible k-points) and 11 s (303 irreducible k-points) on 4 vCPUs (AMD EPYC).", "Together these used 7.5 vCPU-minutes."]}}